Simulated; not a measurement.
{"formula": "Al4SnS7", "space_group": "Pmn2_1", "property": "lattice thermal conductivity", "of": {"temperature_K": 600}, "method": {"name": "the phonons' Boltzmann equation with three-phonon, four-phonon and isotope scattering, and wave-like tunnelling between branches, on forces from r²SCAN", "program": "The DFT code, phono3py 4.13 and FourPhonon 1.3, with our own scripts for the force constants", "known_error": "In our test of r²SCAN near 300 K on 44 crystals that are bonded in three dimensions, it lay typically 13% above single crystals' measured values and 50% above polycrystals', and one in ten was off by a factor of 2."}, "notes": ["The crystal is taken as perfectly ordered, and any mixing of its elements on one kind of site, as in a solid solution, would usually lower the conductivity, and greatly if their masses differ widely.", "The conductivity is a mean over directions, for the perfect lattice as it is at 0 K, whether or not that survives to this temperature.", "The force constants were fitted to the forces in 70 randomly displaced supercells, with Born charges found by perturbation theory with r²SCAN.", "The strongest bonds set the cubic forces' share, which says little of a loosely held atom.", "The carriers' medians are weighted by the heat that each mode carries, and that of the free path needn't be the product of the other two. These medians follow whichever modes still carry the heat, so more scattering can raise them.", "Branches are counted from the lowest at each wavevector.", "The phonons' mesh has 243 wavevectors, and a listed mode's share of the heat is that of all its equivalent wavevectors together. The modes nearest Γ also stand for the longer waves that the mesh misses, so their shares, and those of the lowest frequencies, depend on the mesh. The four-phonon rates are sampled at random, so the lifetime and share of a mode that is scattered mostly that way can be far off.", "Tunnelling between branches is in the conductivity, and is left out of the shares of the heat and of the medians.", "An element's sites are numbered in the order in which the structure lists them.", "Wavevectors q are in the reciprocal axes of the conventional cell.", "The values leave out spin–orbit coupling.", "The remaining notes are on the crystal's structure and ground state.", "The crystal lies 8 meV per atom above another structure of this formula, one built by analogy with a form of Ga₄SnS₇, in space group Pc.", "The gap in r²SCAN is typically 20 to 30% too narrow, by our tests."], "values": {"conductivity_W_per_m_K": 1.8, "conductivity_by_axis_W_per_m_K": {"a": 1.5, "b": 1.7, "c": 2.3}, "isotopically_pure_conductivity_W_per_m_K": 1.8, "conductivity_in_100_nm_grains_W_per_m_K": 1.3, "conductivity_by_axis_within_one_100_nm_grain_W_per_m_K": {"a": 1.0, "b": 1.2, "c": 1.6}, "frequency_below_which_heat_is_carried_in_100_nm_grains_cm-1": {"50%": 45, "90%": 185}, "percent_of_heat_by_the_lowest_three_branches_in_100_nm_grains": 51, "lattice_thermal_diffusivity_mm2_per_s": 1.1, "isochoric_heat_capacity_MJ_per_m3_K": 1.66, "heat_carriers": {"median_free_path_nm": 46, "median_speed_km_per_s": 2.2, "median_lifetime_ps": 17, "percent_of_heat_capacity_that_carries_half_the_heat": 0.41}, "frequency_below_which_heat_is_carried_cm-1": {"50%": 32, "90%": 152}, "percent_of_heat_by_frequency_cm-1": {"0 to 25": 31, "25 to 50": 38, "50 to 75": 7, "75 to 100": 6, "100 to 125": 4, "125 to 150": 3, "150 to 175": 3, "175 to 200": 2, "200 to 225": 0, "over 225": 5}, "percent_of_heat_by_branch": {"1": 26, "2": 26, "3": 15, "4": 2, "5": 4, "6": 1, "7 to 72": 27}, "modes_that_carry_the_most_heat": [{"branch": 3, "at": "q = (0, 0, 1/9)", "equivalent_wavevectors": 2, "frequency_cm-1": 32, "speed_km_per_s": 4.8, "lifetime_ps": 26, "percent_of_heat": 3.9}, {"branch": 2, "at": "q = (0, 0, 1/9)", "equivalent_wavevectors": 2, "frequency_cm-1": 17, "speed_km_per_s": 2.7, "lifetime_ps": 77, "percent_of_heat": 3.7}, {"branch": 1, "at": "q = (0, 1/9, 1/9)", "equivalent_wavevectors": 4, "frequency_cm-1": 22, "speed_km_per_s": 2.5, "lifetime_ps": 48, "percent_of_heat": 3.5}, {"branch": 1, "at": "q = (1/3, 0, 0)", "equivalent_wavevectors": 2, "frequency_cm-1": 18, "speed_km_per_s": 2.4, "lifetime_ps": 65, "percent_of_heat": 3.4}, {"branch": 2, "at": "q = (0, 1/9, 0)", "equivalent_wavevectors": 2, "frequency_cm-1": 13, "speed_km_per_s": 2.5, "lifetime_ps": 85, "percent_of_heat": 3.1}, {"branch": 3, "at": "q = (0, 1/9, 0)", "equivalent_wavevectors": 2, "frequency_cm-1": 23, "speed_km_per_s": 3.6, "lifetime_ps": 37, "percent_of_heat": 2.9}, {"branch": 2, "at": "q = (1/3, 1/9, 0)", "equivalent_wavevectors": 4, "frequency_cm-1": 25, "speed_km_per_s": 2.5, "lifetime_ps": 36, "percent_of_heat": 2.9}, {"branch": 2, "at": "q = (1/3, 0, 0)", "equivalent_wavevectors": 2, "frequency_cm-1": 21, "speed_km_per_s": 2.8, "lifetime_ps": 41, "percent_of_heat": 2.8}], "heat_capacity_weighted_anharmonic_linewidth_percent_of_frequency": 2.9, "cubic_forces_at_classical_thermal_displacements_percent_of_harmonic": 24, "four_phonon_percent_of_heat_carrying_phonons_scattering": 16, "tunnelling_percent_of_conductivity": 14}, "structure": {"cell": {"a": 14.981, "b": 6.389, "c": 5.983}, "sites": [["Al", "4b", 0.1231, 0.1596, 0], ["Al", "4b", 0.2465, 0.68, 0.0077], ["Sn", "2a", 0, 0.4821, 0.5304], ["S", "2a", 0, 0.3426, 0.1028], ["S", "4b", 0.1207, 0.1869, 0.6194], ["S", "4b", 0.1242, 0.8347, 0.1188], ["S", "4b", 0.2464, 0.338, 0.1242]], "relaxed_in": "r²SCAN", "starting_structure": "a calculated one from the Alexandria database"}, "ground_state": {"method": "r²SCAN", "program": "dft", "energy_above_hull_meV_per_atom": 8, "magnetic_order": "none"}, "notes_on_the_results": {"notes": ["The conductivity would be 17% higher without four-phonon scattering, and unchanged in the relaxation-time approximation.", "Our own correction for the longest sound waves, which phono3py's mesh samples poorly, gives 16% of the conductivity.", "The grains' walls are taken to scatter every phonon. The conductivity in grains includes 0.26 W/(m K) of tunnelling, which was calculated again with the walls' scattering added to the modes' widths. The values by axis within one grain include tunnelling.", "Tunnelling isn't calculated again for the mean values without four-phonon scattering and with one isotope of each element, but is held at 0.26 W/(m K).", "By the fitted force constants, the lowest optical mode at Γ is 47 cm⁻¹, with 54% of its kinetic energy on S (20% on S4 and 18% on S2), 29% on Al (17% on Al2 and 12% on Al1) and 16% on Sn; and the lowest mode of the waves that double the cell, at q = (1/2, 0, 0), is 27 cm⁻¹, moving the atoms mostly along b, with 47% of its kinetic energy on S (14% on S4 and 14% on S2), 30% on Sn and 23% on Al (12% on Al2 and 11% on Al1). Under 40 cm⁻¹ the fit can be off by tens of cm⁻¹, and can hide a weak instability. A mode can be low because its atoms are heavy, so these shares needn't show which atom is held most loosely.", "A separate calculation of its harmonic spectrum, by frozen waves, found no imaginary mode at its own wavevectors."]}, "run_times": {"this_property": ["Drawing of randomly displaced supercells: 2 s on 4 vCPUs (Intel Xeon).", "r²SCAN single point, 74 runs: from 5 s (72 atoms, 3 k-points) to 54 s (120 atoms, 6 k-points) on 16 vCPUs, summing to 17 min.", "r²SCAN DFPT permittivity and Born charges with their ground state (24 atoms, 18 k-points, further k-points of its own for the field's response): 17 s on 16 vCPUs (AMD EPYC).", "phono3py and FourPhonon, phonon Boltzmann transport with three-phonon scattering and randomly sampled four-phonon processes, after a fit of force constants to given forces (24 atoms, 243 three-phonon q-points): 6.4 min on 16 vCPUs (Intel Xeon).", "Together these used 6.3 vCPU-hours."]}}